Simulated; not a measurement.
{"material": "amorphous Ge₁₉Te₆₃Se₁₈", "family": "selector and phase-change alloys", "design": {"base": "Te", "second": "Ge", "second_percent": 19, "third": "Se", "third_percent": 18, "fourth": null, "fourth_percent": 0}, "nominal_atomic_percent": {"Ge": 19.0, "Se": 18.0, "Te": 63.0}, "method": "A learned potential (a NEP) cooled 6 melts of about 100 atoms (starting temperature 1200 K) at 0.7 K/ps, under 0.3 GPa, and another, PET-MAD, annealed them. r²SCAN+rVV10 then relaxed each glass's atoms and volume at 0 K. The melts were cooled under a load, which was chosen to bring six trial glasses near their measured densities. So fast a quench leaves more disorder than a real glass has, and the composition may really crystallise or unmix. VASP then calculated the cells in r²SCAN+rVV10 at one k-point, without spin. A cell counts as relaxed if no force is over 0.15 eV/Å. A learned potential proposes how the ions follow a strain or a field, and directions in which it slides are pinned. That can leave one cell's modulus a fifth too high. The moduli are Voigt's averages, an upper bound. Neighbours are counted within 0.4 Å of the sum of their covalent radii but not across four-membered rings, and their means are over the atoms. The mean bond length averages each kind of bond's median. The formation energy is from the elements' crystals and molecules, whose runs had their own cutoff and k-meshes, with no correction. The electrons' responses are plain r²SCAN's. The spectrum is of independent electrons on a finer mesh, with the empty bands raised by HSE06's shift. Tauc's line is fitted where α is 100,000 to 400,000 per cm. The index is at 1550 nm, from that spectrum alone. The index leaves out the defects' absorption, below the Tauc gap or under 0.25 eV in r²SCAN. A nearly gapless cell's index can be a fifth from the others'.", "check_against_measurements": {"summary": "Against measurements on chalcogenide films and glasses, this method's mean error, and its root-mean-square error in a change, were: density 3% low and 4% (32 cases, and 1 with no value); Young's modulus 14% low and 20% (32 cases); index 7% high and 11% (18 cases); dielectric constant κ 4% high and 24% (8 cases, and 2 with no value); Tauc gap 22% low and 29% (27 cases). Over amorphous materials of all sorts, they were 1% high and 2% for 50 bond lengths, and 1% high and 13% for 53 coordination numbers. Between like materials the Tauc gap did no better than predicting no change. There were too few cases to judge dielectric constant κ. No formation energy or thermal conductivity was compared.", "properties": {"density": {"bar": "met", "least_change_taken_as_resolved": "10%"}, "Young's modulus": {"bar": "missed, with an error in a change of 20%, against a bar of 13% and 44% for predicting no change", "least_change_taken_as_resolved": "22%"}, "refractive index": {"bar": "missed, with an error in a change of 11%, against a bar of 3.5% and 22% for predicting no change", "least_change_taken_as_resolved": "13%"}, "mean bond length": {"bar": "missed, with an error in a change of 2.7% among films, against a bar of 2% and 22% for predicting no change", "least_change_taken_as_resolved": "4%"}, "mean coordination number": {"bar": "missed, with an error in a change of 13% (15% among films), against a bar of 10% and 69% for predicting no change", "least_change_taken_as_resolved": "17%"}}, "failed": {"Tauc gap, between like materials": "an error in a change of 29%, against a bar of 9% and 24% for predicting no change"}}, "remarks": ["Tauc's line is fitted to the cells' mean r²SCAN spectrum of independent electrons, raised by that much, where α is 100,000 to 400,000 cm⁻¹."], "density_g_per_cm3": {"mean": 5.189, "standard_error": 0.018, "cells": 6}, "youngs_modulus_gpa": {"mean": 17.41, "standard_error": 0.979, "cells": 6}, "refractive_index": {"mean": 3.927, "standard_error": 0.093, "cells": 4}, "tauc_gap_ev": {"mean": 0.782, "standard_error": 0.058, "cells": 4}, "mean_coordination": {"mean": 2.473, "standard_error": 0.022, "cells": 6}, "mean_bond_length_angstrom": {"mean": 2.632, "standard_error": 0.005, "cells": 6}, "formation_energy_ev_per_atom": {"mean": 0.016, "standard_error": 0.002, "cells": 6}, "reuss_lower_bound_on_youngs_modulus_gpa": 15.687, "neighbours": {"Ge": {"Ge": {"number": 0.088, "median_distance_angstrom": 2.515}, "Se": {"number": 1.711, "median_distance_angstrom": 2.39}, "Te": {"number": 2.123, "median_distance_angstrom": 2.626}}, "Se": {"Ge": {"number": 1.806, "median_distance_angstrom": 2.39}, "Te": {"number": 0.213, "median_distance_angstrom": 2.621}}, "Te": {"Ge": {"number": 0.64, "median_distance_angstrom": 2.626}, "Se": {"number": 0.061, "median_distance_angstrom": 2.621}, "Te": {"number": 1.466, "median_distance_angstrom": 2.81}}}, "spectrum": {"note": "Near and below the gap it includes the defect states that so fast a quench leaves.", "photon_energy_ev": [0.3, 0.8, 1.3, 1.8, 2.3, 2.8, 3.3, 3.8], "epsilon_2": [0.0, 1.864, 5.74, 10.897, 13.553, 13.383, 11.247, 9.115]}, "notes_on_the_results": {"remarks": ["Cell 1 gave no response to a field. Its ε∞ was very uneven or far too large, as a level in the gap can make it, and is left out.", "Cell 2 gave no response to a field. Its gap in r²SCAN is under 0.25 eV, which is too narrow for a finite field.", "Cell 4 gave no response to a field. The electrons didn't reach self-consistency.", "HSE06's highest filled and lowest empty levels at Γ, which may be a defect's, lie 0.45, 0.34, 1.02, 1.02 eV apart in the cells. It puts the six levels on each side of the gap 0.35 eV further apart, on average, than r²SCAN does.", "The cells' own indices are 4.101, 3.993, 3.653, 3.976, and those cells' mean density is 5.195 g/cm³.", "These cells' mean spectrum absorbs at the index's wavelength (α is about 20,000 cm⁻¹), so that figure is the real part."]}, "run_times": ["melt and quench on a learned NEP in LAMMPS, and an anneal on PET-MAD-S 1.6, 6 runs (100 atoms): 673 to 1,241 s each on 4 vCPUs (AMD EPYC, Intel Xeon).", "r²SCAN+rVV10 relaxation in VASP, 6 runs (100 atoms): 994 to 2,488 s each on 16 vCPUs (AMD EPYC, Intel Xeon).", "r²SCAN response to a field in VASP, 2 runs (100 atoms): 2,287 to 7,754 s each on 16 vCPUs (Intel Xeon).", "r²SCAN+rVV10 force constants in VASP, 2 runs (100 atoms): 720 to 729 s each on 16 vCPUs (AMD EPYC).", "r²SCAN+rVV10 elastic constants in VASP, 6 runs (100 atoms): 1,198 to 2,299 s each on 16 vCPUs (AMD EPYC, Intel Xeon).", "HSE06 levels in VASP, 4 runs (100 atoms): 135 to 316 s each on 16 vCPUs (AMD EPYC, Intel Xeon).", "r²SCAN optical spectrum in VASP, 4 runs (100 atoms): 642 to 1,200 s each on 16 vCPUs (AMD EPYC, Intel Xeon).", "r²SCAN response to a field in VASP, with no result, 2 runs: 125 to 9,834 s each on 16 vCPUs (AMD EPYC, Intel Xeon)."]}